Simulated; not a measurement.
{"formula": "ScPdAuSn", "space_group": "F-43m", "property": "Mössbauer parameters", "of": {"nucleus": "197Au"}, "method": {"name": "r²SCAN", "program": "dft", "known_error": "In our tests on ten salts, and no alloy, its splittings missed the measured ones by 0.4 mm/s on average, and by as much where they were small."}, "notes": ["The parameters are for atoms at rest. They are calculated with harder PAW data than usual. Velocities are for the γ ray of 77.3 keV.", "The line was fitted to shifts from −1.47 to +2.45 mm/s, so one outside that range may be further off.", "The values leave out spin–orbit coupling."], "values": {"sites": {"Au": {"isomer_shift_mm_per_s": null, "quadrupole_splitting_mm_per_s": 0}}}, "structure": {"cell": {"a": 6.656}, "sites": [["Sc", "4a", 0, 0, 0], ["Pd", "4c", 0.25, 0.25, 0.25], ["Au", "4d", 0.75, 0.75, 0.75], ["Sn", "4b", 0.5, 0.5, 0.5]], "relaxed_in": "r²SCAN", "starting_structure": "a calculated one from the Alexandria database"}, "ground_state": {"method": "r²SCAN", "program": "dft", "energy_above_hull_meV_per_atom": 92, "magnetic_order": "none"}, "notes_on_the_results": {"notes": ["At Au the isomer shift comes out as +3.77 mm/s.", "By Löwdin's projections, Au's d orbitals hold 9.62 electrons. These counts move charge from anions to cations, so they compare only between sites with like neighbours, and to about 0.03 electron.", "The isomer shift is against a source in Pt, from the density at the nucleus by a straight line that is fitted to the measured shifts of 12 sites. It misses those by nearly a fifth of their range, so the shift isn't given as a value."]}, "run_times": {"this_property": ["r²SCAN single point with electric field gradients, 2 runs (4 atoms, 800 eV cutoff): 34 s (17×17×17 k-mesh) and 73 s (24×24×24 k-mesh) on 4 vCPUs (AMD EPYC).", "r²SCAN single point (4 atoms, 14×14×14 k-mesh): 14 s on 4 vCPUs (AMD EPYC).", "Together these used 8.1 vCPU-minutes."]}}